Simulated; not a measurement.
{"formula": "HoPO4", "space_group": "I4_1/amd", "property": "the optical frequencies, with the atoms that move in each", "method": {"name": "lattice dynamics at Γ, starting from the crystal as relaxed in revPBE+D3", "program": "our DFT code", "run_in": "revPBE+D3", "as_run": ["Our DFT code calculated the vibrations at Γ by perturbation theory in revPBE+D3, for the relaxed crystal."], "in_general": "The harmonic frequencies at the zone centre of the primitive cell are calculated in the ground state's own method and magnetic order, for a metal or an insulator. They leave out the longitudinal shift, anharmonicity and the rest of the zone, so they can't show that a crystal is stable. Against 15 or more crystals' measurements, r²SCAN's and HSE06's highest frequency was typically 2 or 3% off, more if soft. Our DFT code gives the force constants, or VASP the forces on displaced atoms, from which our own scripts take them. The scripts impose the crystal's symmetry and the acoustic sum rule, and find the modes.", "caveats": ["Our PAW files hold the 4f electrons of Ho in the core, as those of a trivalent ion, so its 4f moments and levels are left out unless a method treats that shell by name."]}, "notes": ["Our DFT code calculated the vibrations at Γ by perturbation theory in revPBE+D3, for the relaxed crystal."], "values": {"lowest_optical_vibration_at_Γ_in_cm⁻¹": 101, "highest_vibration_at_Γ_without_the_longitudinal_shift_in_cm⁻¹": 1032}, "structure": {"origin_choice": 2, "cell": {"a": 6.881, "c": 6.03}, "sites": [["Ho", "4a", 0, 0.75, 0.125], ["P", "4b", 0, 0.25, 0.375], ["O", "16h", 0, 0.0737, 0.2142]], "relaxed_in": "revPBE+D3", "starting_structure": "a measured one from the Crystallography Open Database"}, "notes_on_the_results": {"notes": ["Optical vibrations at Γ in cm⁻¹, each with the element that has the largest share of its kinetic energy: 101 (100% O), 128 (×2, 74% Ho), 137 (95% Ho), 175 (×2, 75% O), 194 (×2, 50% O), 221 (100% O), 256 (55% O), 294 (×2, 71% O), 301 (67% O), 308 (100% O), 328 (×2, 95% O), 399 (100% O), 465 (100% O), 492 (×2, 71% O), 539 (100% O), 551 (×2, 78% O), 608 (65% O), 631 (70% O), 958 (100% O), 962 (×2, 59% O), 971 (100% O), 991 (×2, 59% O), 1030 (55% O), 1032 (61% O). In a polar crystal these are the transverse frequencies.", "Each element's frequency in cm⁻¹, if one of its atoms moved in every primitive cell, all in step, with the other atoms held, as a root mean square over sites and directions: Ho 151, P 713 and O 578. The root mean square of all the frequencies at Γ, with the three acoustic ones as zero, is 558 cm⁻¹."]}, "run_times": {"this_calculation": ["Our DFT code, revPBE+D3 DFPT Γ-point phonons with their ground state (12 atoms, 4×4×4 k-mesh): 1.7 min on 4 vCPUs (Intel Xeon)."]}}